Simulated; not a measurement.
{"formula": "CsCoFe2Cl8", "space_group": "P-1", "property": "Mössbauer parameters", "of": {"nucleus": "57Fe"}, "method": {"name": "r²SCAN+rVV10", "program": "dft", "known_error": ""}, "notes": ["The parameters are for atoms at rest. Velocities are for the γ ray of 14.41 keV. They are calculated without the U, on the structure and in the magnetic order that r²SCAN+U+rVV10 gave. The splitting has the sign of eQVzz, for the excited level's tabulated quadrupole moment Q of +160 mb (Stone, IAEA, INDC(NDS)-0833, 2021).", "The isomer shift is against α-iron, at room temperature, from the density at the nucleus by a straight line that is fitted to the measured shifts of 37 sites. It puts iron(III) oxides about 0.1 mm/s too high, and high-spin iron(II) salts as much too low. A negative field opposes the moment. The field isn't given as a value for a crystal with a gap, or with O, S, F, Cl or Br, since in high-spin iron(III) salts the functional gives only about 55% of the measured one, and in high-spin iron(II) salts the orbital and dipolar parts, which are left out, can cancel most of it.", "The gradients are those of the magnetic state, whose order, uneven filling of the orbitals or slight distortion can give a site a gradient or an asymmetry that the structure's symmetry forbids.", "The remaining notes are on the crystal's structure and ground state.", "The crystal's structure is within 0.1 Å of space group C2/m.", "r²SCAN+U+rVV10 can choose the wrong magnetic order, or give one to a crystal that really has none.", "With a U, an order of the d orbitals can distort a crystal far more than it really does."], "caution": "The crystal's structure or ground state is in some doubt; see the notes after the results.", "values": {"sites": {"Fe": {"isomer_shift_mm_per_s": 0.56, "quadrupole_splitting_mm_per_s": 1.57, "Vzz_1e21_V_per_m2": 9.12, "asymmetry": 0.46, "Vzz_axis": "at 53° to its shortest bond (to Cl)", "contact_hyperfine_field_T": null, "spin_moment_in_atomic_sphere_μB": 3.61}}}, "structure": {"cell": {"a": 6.141, "b": 6.184, "c": 9.442, "alpha": 80.59, "beta": 80.26, "gamma": 68.51}, "sites": [["Cs", "1a", 0, 0, 0], ["Co", "1b", 0, 0, 0.5], ["Fe", "2i", 0.396, 0.3968, 0.301], ["Cl", "2i", 0.2077, 0.7161, 0.6908], ["Cl", "2i", 0.2351, 0.2358, 0.5053], ["Cl", "2i", 0.2826, 0.7908, 0.308], ["Cl", "2i", 0.3291, 0.3243, 0.0926]], "relaxed_in": "r²SCAN+U+rVV10 (U = 2.3 eV on Co and 2.5 eV on Fe)", "starting_structure": "a calculated one from the Alexandria database"}, "ground_state": {"method": "r²SCAN+U+rVV10", "program": "dft", "energy_above_hull_meV_per_atom": 94, "magnetic_order": "ferrimagnetic", "kind_of_order_is_decided_in_this_method": false}, "notes_on_the_results": {"notes": ["At Fe the calculation gives a contact hyperfine field of −17.4 T.", "By Löwdin's projections, Fe's d orbitals hold 6.18 electrons, and dxy + dx²−y² − (dxz + dyz)/2 − dz² is +0.41, with z along the axis of Vzz. These counts move charge from anions to cations, so they compare only between sites with like neighbours, and to about 0.03 electron. A positive imbalance makes Vzz more positive, but uneven p orbitals, which aren't counted, often outweigh it.", "The remaining notes are on the crystal's structure and ground state.", "The crystal's relaxation began in space group C2/m with 12 atoms in the primitive cell, and didn't keep that symmetry.", "The magnetic order is undecided, since the lowest states are too close to rank with confidence.", "The electrons with a U may settle in several states, and this is the lowest that a search found in this cell.", "The ground state's Fermi level lies about 0.2 eV above a gap of about 1.2 eV, with 1 electron between them for every 12 atoms, and about 0.1 eV below a gap of about 1.5 eV, with 1 hole between them for every 12 atoms.", "The crystal comes out as a metal with its U, which suits insulators: a U favours moments, and an order of charges or orbitals that would open a gap can be missed."]}, "run_times": {"this_property": ["r²SCAN+rVV10 single point, 3 runs (12 atoms, spin-polarised): from 39 s (32 k-points) to 2.1 min (315 k-points) on 16 vCPUs (Intel Xeon), summing to 4.8 min.", "r²SCAN+rVV10 single point with electric field gradients, 2 runs (12 atoms, spin-polarised): 2.6 min (315 k-points) and 4.1 min (648 k-points) on 16 vCPUs (Intel Xeon).", "Together these used 3.1 vCPU-hours."]}}